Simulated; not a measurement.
{"formula": "Ba7Cu3H17", "space_group": "P31c", "property": "orbital make-up of the electronic states", "method": {"name": "r²SCAN, with Löwdin's projections of the states", "program": "our DFT code", "known_error": "In our tests on 61 crystals, our DFT code and VASP agreed within 0.05 eV on a centre and 1 point on a share nine times in ten, but another choice of orbitals often changes a share by 10 to 60% of itself, and typically moves a centre by 0.1 eV, or by 0.3 for an early metal's d and 0.7 for a metal's p."}, "notes": ["Our DFT code projects the states on free atoms' orbitals, made orthogonal by Löwdin's method, and our own script averages over energy, so counts and shares are approximate.", "A shell's centre is the mean energy of the middle 80% of its filled states, over all its element's atoms, and its marks are the means around their 10% and 90% points. Its count includes its share of the bonds, so a formally empty shell has one too.", "Energies are from the valence-band top, and states are counted down to −12 eV, or −17 for Ba 5p. A shell may have gaps between its marks, so its centre is a mean and needn't be a level. Weight in a distant band can pull a mark far out, and the centre too.", "The shares of the highest filled and the lowest empty state are means over any states that are degenerate with them. Those within 0.3 eV can differ, since a flatter band nearby can outweigh that state.", "The rest of the states lies in shells that aren't named, such as most elements' outer s, or in no orbital, as between the atoms. Most metals' empty p shells aren't projected on, so their neighbours' counts and shares take in part of that weight.", "The empty d shell of Ba is projected on for the shares, and not for the counts.", "The d shell of Ba is wide enough to take in part of the neighbours' states, so its weight in the filled states can be too high.", "These states are calculated without spin–orbit coupling, which would split Ba 5p.", "The remaining notes are on the crystal's structure and ground state.", "The gap in r²SCAN is typically 20 to 30% too narrow, by our tests."], "structure": {"cell": {"a": 11.74, "c": 7.491}, "sites": [["Ba", "2b", "1/3", "2/3", 0], ["Ba", "6c", 0.104, 0.5445, 0.4803], ["Ba", "6c", 0.1235, 0.2714, 0.8362], ["Cu", "6c", 0.1595, 0.8185, 0.2482], ["H", "2b", "1/3", "2/3", 0.3329], ["H", "2b", "1/3", "2/3", 0.6437], ["H", "6c", 0.074, 0.6712, 0.1666], ["H", "6c", 0.0865, 0.9006, 0.1835], ["H", "6c", 0.0991, 0.404, 0.1593], ["H", "6c", 0.1236, 0.4975, 0.822], ["H", "6c", 0.1705, 0.823, 0.4654]], "relaxed_in": "r²SCAN", "starting_structure": "a calculated one from the Materials Project"}, "values": {"filled_shells": {"Ba 5p": {"electrons_per_atom": 6.0, "centre_eV": -12.62, "lower_mark_eV": -13.0, "upper_mark_eV": -12.0}, "Cu 3d": {"electrons_per_atom": 9.8, "centre_eV": -1.87, "lower_mark_eV": -3.6, "upper_mark_eV": -0.6}, "H 1s": {"electrons_per_atom": 1.6, "centre_eV": -2.46, "lower_mark_eV": -4.5, "upper_mark_eV": -0.5}}, "shares_within_0.3_eV_of_the_valence_band_top_percent": {"H 1s": 49, "Cu 3d": 29, "Ba 5d": 16, "the rest": 5}, "shares_within_0.3_eV_of_the_conduction_band_bottom_percent": {"Ba 5d": 82, "H 1s": 3, "Cu 3d": 1, "the rest": 15}, "shares_of_the_highest_filled_state_percent": {"H 1s": 63, "Cu 3d": 19, "Ba 5d": 12, "the rest": 6}, "shares_of_the_lowest_empty_state_percent": {"Ba 5d": 81, "H 1s": 2, "Cu 3d": 1, "the rest": 16}}, "ground_state": {"method": "r²SCAN", "program": "our DFT code", "energy_above_hull_meV_per_atom": 1, "magnetic_order": "none"}, "notes_on_the_results": {"notes": ["The highest energy at which Ba 5p holds most of the states is −12.10 eV, and the next band begins 6.25 eV above that."]}, "run_times": {"this_property": ["Our DFT code, r²SCAN single point with density of states, 2 runs (54 atoms, 36 k-points, 288-point k-mesh for the density of states): 3.5 to 4.3 min each on 16 vCPUs (AMD EPYC).", "Of these, the runs added for the analysis of the shells (methods run: r²SCAN) used 69 vCPU-minutes.", "Of these, the runs added for the analysis of the band edges (methods run: r²SCAN) used 57 vCPU-minutes.", "A calculation may also rest on runs that weren't added for it."]}}